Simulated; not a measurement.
{"property": "core-level binding energies and their shifts (XPS)", "surface": "bare Ir(111)", "species": "O (oxygen atom), adsorbed whole. It is bonded to 3 Ir of the surface, in a hollow with no atom of the next layer beneath it.", "structure_from": "r²SCAN+rVV10 in our DFT code relaxed it, after a search with a learned potential. It's the lowest structure found in which the adsorbate stays whole, and its reactions, which may lead lower, weren't searched for. In that functional it lies at -4.79 eV from the clean slab and the free adsorbate.", "series": ["Core levels after adsorption of single atoms on bare Ir(111), changing the element", "Core levels after adsorption of OHx on bare Ir(111), changing the number of H", "Core levels after adsorption of O on the close-packed faces of bare metals, changing the metal"], "slab": "The slab was cut from the bulk crystal, with 4 atomic layers. The lowest 2 are held at the bulk's places. Here its cell has 64 Ir and O in all, on 1.02 nm², which makes 0.98 of the added species per nm².", "definition": "A binding energy is the energy that takes one electron out of that atom's core shell, with the other electrons relaxed and the nuclei held, as in the main line of an X-ray photoelectron spectrum (XPS). It counts from the Fermi level. For a shift from a gas, the clean face's work function is added. A shift is this line less the other, so that a positive one is a higher binding energy. Its initial-state part is the change in the depth of the shell's Kohn–Sham level without a hole, and its final-state part is the rest, which is negative where the hole is better screened. Satellites, multiplets and vibrations are left out.", "method": "Plane-wave PAW DFT in VASP 6.6.1, in r²SCAN, RPBE and PBEsol, all on that one structure, with a cutoff of 450 eV, real-space projectors, Gaussian smearing of 0.15 eV, a shifted 3×3 mesh, and the Coulomb kernel cut off across the vacuum. The PAW files are Ir and O. Each energy is the difference of two self-consistent total energies, with and without the hole (ΔSCF). The hole is spherical and has no spin, and the rest of the core is frozen. The runs have no spin. The electron goes to the Fermi level. Our own classical correction, for a charge and its mirror image with the calculated dipole, takes out the repulsion of the hole's periodic images. Charges are Bader's, from critic2, and count the hole's own. They're only a rough guide to a shift, since a hole makes its atom's basin swell, and the border between two atoms of one element moves easily. So a species' gain of Bader electrons overstates what the hole draws from the slab, most of all where its atom is bonded to the surface. A bond here is a distance within about 0.4 Å of the sum of two covalent radii.", "scale": "The calculation gives only differences, so each functional is made to match one measured line of each element, which no shift depends on: O 1s at 539.9 eV in H2O gas (as given by Ozaki et al., 2016); Ir 4f7/2 at 60.8 eV from the Fermi level in iridium (as given by the X-Ray Data Booklet).", "known_errors": "Our lab check was on faces of metals, clean and with atoms or small molecules. r²SCAN missed 19 measured shifts of the substrate's own top atoms by 0.07 eV on average, or 20% of their mean size (RPBE by 0.06 eV and PBEsol by 0.06 eV), and by 0.1 at most, and had the right sign in 15 of the 15 of 0.2 eV or more. It missed 34 binding energies by 0.20 eV on average, or 0.05% (RPBE by 0.26 eV and PBEsol by 0.27 eV), and by 0.7 at most. In a change of those from one species or surface to another it missed by 0.29 eV, or 23% of the changes' mean size. That met our own marks. On the molecules by which we chose the PAW files, r²SCAN's shifts differed on average from those of all-electron PySCF, whose whole core relaxes, by 0.03 eV for O (2%; 8 molecules; 0.05 eV in the final-state part alone). No all-electron calculation has tested the frozen core of Ir. In tests on Al, Cu or Ru, a line moved by 0.02 eV on average and 0.07 at most with the holes twice as far apart, at the same coverage (6 holes, in PBEsol); by 0.01 eV on average and 0.02 at most with a finer k-mesh (6 holes, in PBEsol); by 0.04 eV on average and 0.14 at most with a cutoff of 600 eV and exact projectors (6 holes, in r²SCAN). At the top of a tall species the holes' distance moved one by 0.11 eV. No thicker slab of a metal was tested. No shift of a surface species from a free molecule was checked against measurements, and such a one also has the error of the face's vacuum level. The lines are for this coverage, and include the field of the species in the other cells. In three PBEsol tests outside metals, a quarter of the coverage moved a line by 0.14 to 0.37 eV, or 14 to 27% of the species' change to the vacuum level. A line also depends on its structure: bonds 0.02 Å shorter moved one molecule's Hf 4f by 0.22 eV.", "substrate": {"about": "Its own lines are of a hole in a supercell of 64 atoms of the bulk crystal, at the slab's calculated lattice. The scales' crystals have lattices of their own, so even a pure metal's line can differ a little from the one that sets its scale.", "binding_energy_eV": {"Ir 4f7/2": {"r²SCAN": 60.81, "RPBE": 60.81, "PBEsol": 60.81}}, "clean_face's_work_function_eV": {"r²SCAN": 5.56, "RPBE": 5.35, "PBEsol": 5.64}, "work_function_with_the_species_in_r²SCAN_eV": 5.63}, "lines": [{"line": "O 1s", "atom": "O1", "which_is": "O, bonded to 3 Ir of the surface", "atoms_like_it_with_itself": 1, "bond_lengths_ang": {"surface Ir": [2.03, 2.03, 2.03]}, "height_over_the_clean_face's_outermost_heavy_atom_ang": 1.3, "binding_energy_eV": {"r²SCAN": 530.16, "RPBE": 530.32, "PBEsol": 530.53}, "shifts": [{"from": "free H2O's O bonded to 2 H", "eV": {"r²SCAN": -4.18, "RPBE": -4.23, "PBEsol": -3.73}, "initial-state_part_in_r²SCAN_eV": 2.44, "final-state_part_in_r²SCAN_eV": -6.62}], "in_r²SCAN": {"bader_charge_without_and_with_the_hole_e": [-0.78, -0.62], "species'_gain_of_bader_electrons_with_the_hole": 0.84, "correction_for_the_hole's_images_already_included_eV": 0.0}}, {"line": "Ir 4f7/2", "atom": "Ir2", "which_is": "surface Ir bonded to 9 Ir, and to O of the species", "atoms_like_it_with_itself": 3, "bond_lengths_ang": {"Ir": "2.67 to 2.78", "species O": [2.03]}, "height_over_the_clean_face's_outermost_heavy_atom_ang": 0.1, "binding_energy_eV": {"r²SCAN": 60.6, "RPBE": 60.6, "PBEsol": 60.61}, "shifts": [{"from": "the substrate's own line", "eV": {"r²SCAN": -0.21, "RPBE": -0.21, "PBEsol": -0.2}, "initial-state_part_in_r²SCAN_eV": -0.23, "final-state_part_in_r²SCAN_eV": 0.02}], "in_r²SCAN": {"bader_charge_without_and_with_the_hole_e": [0.18, 0.02], "correction_for_the_hole's_images_already_included_eV": 0.0}}], "agreement_of_the_functionals": {"shifts_whose_sign_they_agree_on": 2, "shifts_whose_sign_they_disagree_on": 0, "their_mean_span": "0.26 eV, or 12% of the shifts' mean size"}, "clean_face's_top_atoms'_binding_energies_in_r²SCAN_eV": ["Ir bonded to 9 Ir, 0.0 Å deep: 60.34", "Ir bonded to 12 Ir, 2.2 Å deep: 60.96"], "structure": {"about": "In Å, with z along the outward normal. The atoms with lines are numbered, and the rest of the species and the slab's nearest atoms follow.", "cell_ang": [[10.844, 0.0, 0.0], [-5.422, 9.391, 0.0], [0.0, 0.0, 18.0]], "atoms": ["O1 0.00 0.00 0.00", "Ir2 1.39 0.79 -1.25", "Ir 0.01 -1.60 -1.25", "Ir -1.39 0.80 -1.24", "Ir 4.06 0.78 -1.33", "Ir 2.71 3.12 -1.33", "Ir 2.70 1.55 -3.48", "Ir 1.36 -0.79 -3.50", "Ir 0.00 1.56 -3.50", "Ir 2.76 -1.59 -1.32", "Ir 0.00 3.18 -1.32", "Ir -2.75 -1.59 -1.32"]}, "run_times": ["the ground state of a slab in VASP, in PBEsol and then RPBE and then r²SCAN (65 atoms): 1,254 s on 16 vCPUs (AMD EPYC).", "a core hole of a slab in VASP, in PBEsol and then RPBE and then r²SCAN, 2 runs (65 atoms): 1,760 to 1,853 s each on 16 vCPUs (AMD EPYC)."]}